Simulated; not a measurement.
{"formula": "Sb5O7I", "space_group": "P2_1/c", "property": "relaxed structure and ground state", "method": {"name": "r²SCAN", "program": "dft", "spin_orbit_shift_from": {"band gap": "r²SCAN+SOC", "formation energy": "r²SCAN+SOC"}, "in_general": "The crystal is relaxed with density functional theory in a plane-wave PAW code, using r²SCAN, a meta-GGA functional, with spin. DFT starts from a learned potential's guess (PET-MAD or PET-OMat) where that lies near the starting structure, and from the starting structure too where the guess goes far. A few collinear magnetic orders are tried wherever a moment survives, and the relaxation keeps the starting symmetry unless such an order lowers it. All this is at 0 K, for perfectly ordered crystals, without zero-point energy, spin–orbit coupling, a Hubbard U or long-range dispersion forces.", "caveats": ["The edges weren't searched for, so the gap with spin–orbit coupling may be narrower."]}, "structure": {"cell": {"a": 6.868, "b": 12.946, "c": 13.661, "beta": 121.09}, "sites": [["Sb", "4e", 0.046, 0.2357, 0.0954], ["Sb", "4e", 0.3284, 0.2422, 0.4349], ["Sb", "4e", 0.3244, 0.5571, 0.0791], ["Sb", "4e", 0.332, 0.5537, 0.5747], ["Sb", "4e", 0.3487, 0.7429, 0.2598], ["O", "4e", 0.0237, 0.6147, 0.5036], ["O", "4e", 0.0979, 0.6716, 0.0383], ["O", "4e", 0.3389, 0.2502, 0.5871], ["O", "4e", 0.4046, 0.6662, 0.4974], ["O", "4e", 0.4561, 0.6369, 0.7148], ["O", "4e", 0.4743, 0.6213, 0.004], ["O", "4e", 0.4863, 0.1414, 0.28], ["I", "4e", 0.0367, 0.0051, 0.743]], "relaxed_in": "r²SCAN", "starting_structure": "a measured one from the Crystallography Open Database", "before_relaxation": {"space_group": "P2_1/c", "cell": {"a": 6.772, "b": 12.726, "c": 13.392, "beta": 120.1}, "sites": [["Sb", "4e", 0.0404, 0.2379, 0.0939], ["Sb", "4e", 0.3243, 0.2419, 0.4316], ["Sb", "4e", 0.3278, 0.5523, 0.0819], ["Sb", "4e", 0.3326, 0.5504, 0.5758], ["Sb", "4e", 0.3494, 0.7447, 0.2619], ["O", "4e", 0.0258, 0.6164, 0.5074], ["O", "4e", 0.0916, 0.6661, 0.0389], ["O", "4e", 0.3351, 0.2486, 0.5853], ["O", "4e", 0.4076, 0.6659, 0.4989], ["O", "4e", 0.4617, 0.6346, 0.7175], ["O", "4e", 0.4736, 0.62, 0.0048], ["O", "4e", 0.4847, 0.141, 0.2787], ["I", "4e", 0.0305, 0.0048, 0.746]]}}, "values": {"volume_Å3_per_atom": 20.0, "density_g_per_cm3": 5.41, "formation_energy_eV_per_atom": -1.31, "cohesive_energy_eV_per_atom": 3.91, "band_gap_eV": 3.04, "least_direct_gap_eV": 3.08, "formation_energy_with_spin_orbit_eV_per_atom": -1.295, "band_gap_with_spin_orbit_eV": 2.85, "magnetic_order": "none"}, "measured": ["Measured at an unlisted temperature: a = 6.772 Å, b = 12.726 Å, c = 13.392 Å and β = 120.10° (Krämer, Acta Crystallographica B 31, 234, 1975; COD 2106366). The relaxed volume is 4.2% larger. In the measured cell, the relaxed fractional coordinates put every atom within 0.09 Å of its measured place."], "notes_on_the_results": {"notes": ["Relaxed Sb₅O₇I: space group P2_1/c, 52 atoms in the primitive cell, 20.00 Å³ per atom, 5.41 g/cm³", "Neighbours: Sb1 and Sb5 have 4 O (3 at 1.95 to 2.09 and 1 at 2.76 to 2.82 Å) [SbO₃ trigonal pyramid; more O from 3.02 Å]. Sb2, Sb3 and Sb4 have 3 O at 1.95 to 2.05 Å [SbO₃ trigonal pyramid]. O1, O5, O6 and O7 have 2 Sb at 1.95 to 2.00 Å (116 to 134° apart). O2 and O4 have 3 Sb (2 at 1.97 to 2.01 and 1 at 2.76 to 2.82 Å, the nearest two 128 to 131° apart). O3 has 3 Sb (1 at 2.05, 1 at 2.08 and 1 at 2.09 Å). I has 4 O at 3.65 to 3.80 Å. The shortest Sb–Sb distance is 3.39 Å.", "The strongest bonds, judged by their lengths, form layers and single I atoms, and the shortest contact between those is O–O at 2.98 Å. That joins two of one kind of part, and not parts of different kinds.", "Formation energy: −1.310 eV per atom, from rhombohedral Sb (space group R-3m), O₂ molecules and solid I₂ (space group Cmce).", "Magnetism: no moments survive from a start with parallel spins.", "Band gap (r²SCAN): 3.04 eV, indirect, from Γ to the zone-boundary point k = (0.5, 0, −1). The least direct gap is 3.08 eV, at Γ. Here k is in the reciprocal axes of the conventional cell.", "Band gap in r²SCAN, with spin–orbit coupling: 2.85 eV, against 3.04 eV without it. The edges weren't searched for, so the gap with it may be narrower. With it the least direct gap is 2.87 eV.", "In r²SCAN the coupling raises the formation energy by 0.015 eV per atom, to −1.295."]}, "run_times": {"this_calculation": ["The learned potential PET-MAD, first guess at the structure, which DFT may not use (52 atoms): 21 s on 4 vCPUs (AMD EPYC).", "r²SCAN single point, 2 runs (52 atoms, 12 k-points): 15 s and 18 s (spin-polarised) on 16 vCPUs (AMD EPYC).", "r²SCAN relaxation, 2 runs (52 atoms): 29 s (12 k-points, 8 steps) and 37 s (54 k-points, 2 steps) on 16 vCPUs (AMD EPYC).", "r²SCAN single point with band energies, 3 runs (52 atoms, 8 k-points): from 21 s (bands at 10 k-points) to 70 s (bands at 31 k-points) on 16 vCPUs, summing to 2.5 min.", "r²SCAN+SOC single point with band energies (52 atoms, 12 k-points, bands at 9 k-points): 77 s on 16 vCPUs (Intel Xeon).", "Together these used 88 vCPU-minutes."]}}